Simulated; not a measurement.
{"property": "capture of carriers at a defect's level", "host": "α-Al₂O₃", "formula": "Al2O3", "space_group": "R-3c", "defect": "Ge on a site of Al next to Si on a site of Al", "symbol": "Ge_Al–Si_Al", "level": "(-1/-2)", "method": "Every value is calculated by DFT, and not measured, in our plane-wave PAW DFT code. Each is under its method's name: the screened hybrid HSE06; DD-r²SCAN, which is r²SCAN with a share of 1/ε∞ = 0.322 of unscreened exact exchange; the middle-range hybrid HISS; or plain r²SCAN, whose gap is too narrow. The cell has 190 sites, on r²SCAN's lattice, with one mean-value k-point and smooth cutoffs centred on 510 eV (HSE06 and HISS) and 540 eV (DD-r²SCAN and r²SCAN). Each charge's start came from a search of many sites, shapes and spins in r²SCAN and HSE06, on an earlier build. HSE06 relaxed those starts. To find two states that a downhill path joins, one charge's structure is then given the other charge and relaxed. Each method relaxed both states at those spins, and followed each along the line through the minima, with closed shells kept unpolarised. Lower electronic states were searched for at both minima's structures, and not at the other points. The points take a looser SCF tolerance than the default, which moved a test's energy by under 0.2 meV. Where the carrier leaves its orbital on the defect, the difference of the two curves is extended as a straight line. Levels have Kumagai and Oba's correction (Phys. Rev. B 89, 195205), and count from that method's own band edges. The ions beyond the cell are added, as a second vibration that a point charge displaces, to the relaxation energies, Huang–Rhys factors, light, barriers and cross-sections. Cross-sections follow Alkauskas, Yan and Van de Walle (Phys. Rev. B 90, 075202), on each method's anharmonic curves. All take HSE06's electron–phonon coupling with the bands within 26 meV of the edge, uncorrected for the cell's charge, and a point charge's Sommerfeld factor at HSE06's harmonic mean mass. That analysis is by our own code. There is no spin–orbit coupling, dispersion term, vibrational entropy or narrowing of the gap by vibrations.", "lab_check": {"result": "This kind missed most of the marks that were set before it was compared with measurements. Only its levels passed. The figures are HSE06's, mostly for Si, Ge and GaN, and no gate oxide or silicon nitride was checked.", "levels": "Passed in HSE06 and DD-r²SCAN, and missed in the other two. 55 of 57 were found, and missed by 0.13 eV on average (10% of the gap), and by up to 0.67. DD-r²SCAN's missed by 0.13, HISS's by 0.18 and r²SCAN's by 0.28. Differences within a host missed by 0.14 eV, which is 90% of their mean size, though those over 0.2 eV had the right sign in 93% of pairs. The only three in oxides (Ga₂O₃ and ZnO) were all about 0.4 eV too shallow (34 to 71% of their depth). HSE06's gaps of GaN and AlN are 8% too narrow, and the other hybrids' 5 to 16% too wide. Oxides' gaps may be further off.", "relaxation_energies": "Missed. 20 were too large by 0.17 eV on average (53% of the measured mean), as an offset and not a factor, and the other hybrids' were larger still. In GaN about 0.07 eV of that comes from how the measured ones are defined. Changes within a host were good to 28%, and those over 0.1 eV had the right sign in 96% of pairs. Ten phonon energies were 37% too low, largely as they leave out the ions beyond the cell.", "light": "Missed. All 16 energies were too low, by 0.45 eV on average (17%; DD-r²SCAN's missed by 12% and HISS's by 11%) and by up to 1.3 in ZnO, though changes over 0.2 eV within a host all had the right sign. Ten widths in GaN were within 11% on average, but their order was unreliable.", "cross_sections": "Missed badly. 30 of 44 got a value. The 16 that release under three times their relaxation energy were off by a median factor of 10, and by up to 10⁵. The other 14 were off by a median factor of about 6,000, and by up to 10¹⁰ or more, nearly all too low, as were all 7 at attractive centres.", "barriers": "Missed. The cross-sections' own had a value for only 11, which missed by 0.02 eV on average, or as much as their size. Of the 16 classical barriers on the curves, 8 were under 0.1 eV, and the rest were 0.12 to 2.3 eV. So a high barrier or a small cross-section here doesn't show that the real capture is slow."}, "known_error": "A random sample, of 69 levels of 25 defects, was repeated in HSE06 in a cell about twice as large, at one k-point. In gaps over 2 eV the levels moved by 0.3% of the gap on average, the relaxation energies by 1.5% of their mean and the barriers by 5% of theirs. In narrower gaps those were 1.3%, 7% and 27%, the last mostly in a few cases. Cross-sections typically moved under twofold, but at worst by over 10⁵ (in Ge). By the later, fuller set of those repeats, about one in nine distances between the minima, and one in seven Huang–Rhys factors, moved by 10% or more. Searching 26 crossings in all coordinates changed their barriers by about 20% of their mean, and lowered 5 by over 0.1 eV. In a small cell, VASP's HSE06 repeated 172 sums of the two relaxation energies to 0.3% of their mean in the wider gaps, and to 0.5% in the narrower. In one more it ended in another electronic state, and was 55% higher. A barrier that rests on an extended curve is rough. Searching 61 defects again, with three times the random moves, found a lower state at 7 of their 183 stable charges (4%).", "definitions": "Q is the mass-weighted distance along the straight line from the higher charge's minimum (x = 0) to the lower's (x = 1). A charge's relaxation energy is its energy at the other's structure above its own minimum. Its phonon energy is from the cell's curvature along Q about that minimum, and its Huang–Rhys factor counts the phonons in its relaxation. A barrier on the curves is the least classical energy at which the two states meet, with the carrier at its band's edge. Tunnelling or a crossing off the line can make a real activation energy far lower, and a repulsive centre's field adds to it. Marcus's is (released − λ)²/4λ, for the mean relaxation energy λ, where the two are within twofold. A capture is inverted if it releases more than the final charge's relaxation energy. Light's energies are vertical ones, between the level and that band's edge. They're given where they lie in the gap and both charges keep the carrier on the defect, and don't show that it glows. A width is at half height, for a Gaussian. It takes one vibration along the line for all those in the cell, and so is narrower than they would give wherever soft and stiff ones both take part. A cross-section is for direct capture by many phonons alone, into one final structure, and is the coefficient over √(3kT/m), with the density-of-states mass. It leaves out capture through excited or hydrogen-like states, other vibrations, Auger capture and light, so a real one can be far larger. The carrier is taken to be in its band, though many oxides trap holes by themselves. A host's atom between the sites, with an empty site beside it, has sometimes just swung aside by about 1 Å, with its bonds whole. A small v is a vacancy.", "notes_with_values_in_HSE06_unless_they_name_another_method": ["Some of these results are doubtful; see the notes after them."], "band_gap_eV": {"HSE06": 8.11, "DD-r²SCAN": 10.15, "HISS": 9.45, "r²SCAN": 7.15}, "level_above_valence_band_eV": {"HSE06": 7.44, "DD-r²SCAN": 8.6, "HISS": 8.15, "r²SCAN": 6.72}, "distance_between_the_minima_u½Å": {"HSE06": 3.11, "DD-r²SCAN": 3.31, "HISS": 3.32, "r²SCAN": 3.03}, "longest_move_of_an_atom_Å": {"HSE06": 0.51, "DD-r²SCAN": 0.55, "HISS": 0.56, "r²SCAN": 0.5}, "part_of_each_relaxation_energy_from_ions_beyond_the_cell_eV": 0.39, "states": [{"charge": -1, "net_spin_μB": 1, "structure_in_HSE06": "One Ge lies 0.82 Å from a 6-fold site of Al, with 3 O at 2.04 Å. One Si lies on a 6-fold site of Al, with 6 O at 1.77 to 1.87 Å. Those two atoms are 3.29 Å apart.", "relaxation_energy_eV": {"HSE06": 1.61, "DD-r²SCAN": 1.68, "HISS": 1.7, "r²SCAN": 1.57}, "phonon_energy_meV": {"HSE06": 39, "DD-r²SCAN": 39, "HISS": 39, "r²SCAN": 39}, "Huang_Rhys_factor": {"HSE06": 35.0, "DD-r²SCAN": 37.0, "HISS": 37.0, "r²SCAN": 34.0}}, {"charge": -2, "net_spin_μB": 0, "structure_in_HSE06": "One Ge lies 0.74 Å from a 6-fold site of Al, with 3 O at 2.07 Å and 1 Al at 2.42 Å. One Si lies on a 6-fold site of Al, with 6 O at 1.76 to 1.88 Å. Those two atoms are 3.24 Å apart.", "relaxation_energy_eV": {"HSE06": 1.59, "DD-r²SCAN": 1.77, "HISS": 1.81, "r²SCAN": 1.46}, "phonon_energy_meV": {"HSE06": 39, "DD-r²SCAN": 40, "HISS": 41, "r²SCAN": 39}, "Huang_Rhys_factor": {"HSE06": 34.0, "DD-r²SCAN": 38.0, "HISS": 38.0, "r²SCAN": 31.0}}], "electron_capture": {"reaction": "Ge_Al–Si_Al(-1) + e⁻ → Ge_Al–Si_Al(-2)", "centre": "repulsive", "energy_released_eV": {"HSE06": 0.68, "DD-r²SCAN": 1.55, "HISS": 1.3, "r²SCAN": 0.43}, "barrier_on_the_curves_eV": {"DD-r²SCAN": 0.01, "HISS": 0.05}, "Marcus's_barrier_eV": {"HSE06": 0.13, "DD-r²SCAN": 0.0, "HISS": 0.03, "r²SCAN": 0.19}, "absorbed_light_that_frees_the_carrier_eV": {"HSE06": 2.28, "DD-r²SCAN": 3.23, "HISS": 3.0, "r²SCAN": 2.0}, "doubts_on_the_cross_section": "With the coupling at Ge_Al–Si_Al(-1) instead, HSE06 gives 6.1e-18 cm².", "direct_multiphonon_cross_section_at_300_K_cm²": {"HSE06": 2.3e-19, "DD-r²SCAN": 5.7e-17, "HISS": 1.7e-17, "r²SCAN": 1.4e-20}, "its_range_among_the_hybrids_in_decades": 2.4, "in_HSE06": {"coupling_eV_per_u½Å": 0.024, "coupling_taken_at": "Ge_Al–Si_Al(-2)", "Sommerfeld_factor_at_300_K": 0.011, "coefficient_at_300_K_cm³_per_s": 4.4e-12, "cross_section_cm²": {"150 K": 7.9e-21, "450 K": 1.4e-18}, "its_activation_energy_near_300_K_eV": 0.12}}, "hole_capture": {"reaction": "Ge_Al–Si_Al(-2) + h⁺ → Ge_Al–Si_Al(-1)", "centre": "attractive", "energy_released_eV": {"HSE06": 7.44, "DD-r²SCAN": 8.6, "HISS": 8.15, "r²SCAN": 6.72}, "barrier_on_the_curves_eV": {"HSE06": "over 2.5", "DD-r²SCAN": "over 2.5", "HISS": "over 2.5", "r²SCAN": "over 2.5"}, "Marcus's_barrier_eV": {"HSE06": "over 2.5", "DD-r²SCAN": "over 2.5", "HISS": "over 2.5", "r²SCAN": "over 2.5"}, "emitted_light_eV": {"HSE06": 5.83, "DD-r²SCAN": 6.92, "HISS": 6.44, "r²SCAN": 5.15}, "its_width_at_0_K_eV": {"HSE06": 0.63, "DD-r²SCAN": 0.63, "HISS": 0.63, "r²SCAN": 0.63}, "doubts_on_the_cross_section": "In HSE06 the capture releases over three times its relaxation energy, where one vibration gives far too little, and other routes usually take over. An attractive centre often captures much faster through its hydrogen-like states.", "direct_multiphonon_cross_section_at_300_K_cm²": {"HSE06": "under 1e-24", "DD-r²SCAN": "under 1e-24", "HISS": "under 1e-24", "r²SCAN": "under 1e-24"}, "in_HSE06": {"coupling_eV_per_u½Å": 0.015, "coupling_taken_at": "Ge_Al–Si_Al(-1)", "Sommerfeld_factor_at_300_K": 31.0}}, "agreement_between_methods": {"the_level_lies": {"in the gap's upper half": "HSE06, DD-r²SCAN, HISS and r²SCAN"}, "the_lower_barrier_on_the_curves_is": {"the electron's": "HSE06, DD-r²SCAN, HISS and r²SCAN"}, "the_electron's_capture_is": {"not inverted": "HSE06, DD-r²SCAN, HISS and r²SCAN"}, "the_hole's_capture_is": {"inverted": "HSE06, DD-r²SCAN, HISS and r²SCAN"}, "range_of_λ_among_the_hybrids_as_percent_of_its_mean": 9}, "atoms_in_HSE06": {"orbital_that_takes_the_carrier": "By Löwdin's projections at x = 0.4 and one k-point, which can make like atoms differ, it has 64% on Ge1 (mostly p) and 8% on Al1 (mostly p), and 1% on the half of the atoms that is furthest from the defect.", "bonds_and_near_distances_that_change_most_Å_from_-1_to_-2": ["Al1–O14 2.067 → 2.531", "Al1–O16 2.067 → 2.531", "Al1–O15 2.067 → 2.530", "Al4–O13 2.116 → 2.175", "O12–Al2 2.116 → 2.175", "Al3–O11 2.116 → 2.174"], "columns": "atom | place at x = 0, in Å from the defect's middle | move to x = 1, in Å | moments at x = 0 and 1, in μB | Bader charges likewise", "nearest_atoms": ["Ge1 | 0.00 0.00 1.65 | 0.00 0.00 -0.07 | 0.51 0.00 | 0.79 0.12", "Si1 | 0.00 0.00 -1.65 | 0.00 0.00 -0.02 | 0.01 0.00 | 3.30 3.30", "O1 | -1.49 -0.03 -0.69 | -0.02 -0.01 -0.07 | 0.03 0.00 | -1.70 -1.71", "O2 | 0.72 1.31 -0.69 | 0.00 0.02 -0.07 | 0.03 0.00 | -1.70 -1.71", "O3 | 0.78 -1.27 -0.69 | 0.02 -0.01 -0.07 | 0.03 0.00 | -1.70 -1.71", "O4 | -0.87 1.31 -2.66 | -0.01 0.00 -0.02 | 0.00 0.00 | -1.70 -1.70", "O5 | -0.69 -1.41 -2.66 | 0.00 -0.01 -0.02 | 0.00 0.00 | -1.70 -1.70", "O6 | 1.57 0.10 -2.66 | 0.01 0.01 -0.02 | 0.00 0.00 | -1.70 -1.70", "O7 | 2.04 -0.11 1.69 | 0.03 0.00 0.03 | 0.02 0.00 | -1.67 -1.68", "O8 | -0.92 1.82 1.69 | -0.01 0.02 0.03 | 0.02 0.00 | -1.67 -1.68", "O9 | -1.11 -1.71 1.69 | -0.01 -0.02 0.03 | 0.02 0.00 | -1.67 -1.68", "O10 | -1.75 0.10 3.85 | -0.08 -0.01 0.03 | 0.04 0.00 | -1.74 -1.75", "Al1 | 0.00 0.00 4.51 | 0.00 0.00 -0.51 | 0.07 0.00 | 2.57 2.47", "Al2 | -2.32 -1.35 0.30 | 0.04 0.03 0.00 | 0.01 0.00 | 2.59 2.59", "Al3 | 2.33 -1.33 0.30 | -0.04 0.02 0.00 | 0.01 0.00 | 2.59 2.59", "Al4 | -0.01 2.68 0.30 | 0.00 -0.05 0.00 | 0.01 0.00 | 2.59 2.59", "Al5 | 0.00 0.00 7.25 | 0.00 0.00 -0.10 | 0.00 0.00 | 2.59 2.59", "O11 | 3.94 -1.45 1.66 | 0.01 -0.01 0.02 | 0.00 0.00 | -1.72 -1.72", "O12 | -3.23 -2.69 1.66 | -0.01 -0.01 0.02 | 0.00 0.00 | -1.72 -1.72", "O13 | -0.72 4.14 1.66 | 0.00 0.02 0.02 | 0.00 0.00 | -1.72 -1.72", "O14 | -0.74 -1.26 5.97 | -0.02 -0.04 0.05 | 0.00 0.00 | -1.72 -1.71", "O15 | -0.72 1.27 5.97 | -0.03 0.04 0.05 | 0.00 0.00 | -1.72 -1.71", "O16 | 1.46 -0.01 5.97 | 0.05 0.00 0.05 | 0.00 0.00 | -1.72 -1.71"]}, "curves_in_HSE06": {"columns": "x | Q in u½Å | the cell's energy in eV above its own minimum, of Ge_Al–Si_Al(-1) | of Ge_Al–Si_Al(-2). Brackets mark a point that the curve leaves out, as one charge's electrons are changing their state there or before it, and a dash one that wasn't obtained.", "points": ["-0.95 | -2.97 | 2.639 | (4.354)", "-0.75 | -2.32 | 1.441 | (3.239)", "-0.53 | -1.65 | 0.644 | (2.432)", "-0.31 | -0.96 | 0.193 | (1.840)", "0.00 | 0.00 | 0.000 | 1.191", "0.20 | 0.62 | 0.061 | 0.816", "0.40 | 1.24 | 0.225 | 0.493", "0.60 | 1.87 | 0.472 | 0.238", "0.80 | 2.49 | 0.797 | 0.065", "1.00 | 3.11 | 1.210 | 0.000", "1.30 | 4.05 | 2.058 | 0.186", "1.53 | 4.75 | 2.955 | 0.636", "1.76 | 5.46 | 4.149 | 1.435", "1.98 | 6.15 | 5.696 | 2.637"]}, "host_crystal": {"primitive_cell_Å": ["-4.7596 0.0000 0.0000", "2.3798 -4.1219 0.0000", "-2.3798 1.3740 4.3321"], "supercell_matrix": [[-2, -3, -1], [0, 2, -1], [3, 0, -1]], "nearest_image_Å": 12.7, "means_over_directions_in_r²SCAN": {"optical_permittivity": 3.1, "static_permittivity": 10.1, "mean_longitudinal_optical_phonon_meV": 108}, "masses_of_one_band_and_valley_in_HSE06": {"electron": {"density_of_states": 0.38, "harmonic_mean": 0.38}, "hole": {"density_of_states": 2.1, "harmonic_mean": 0.9}}}, "notes_on_the_results": {"notes_with_values_in_HSE06_unless_they_name_another_method": ["Ge_Al–Si_Al(-1) is never the lowest charge (a negative U), by at least 0.53 eV: 0 and -2 are equal at 6.63 eV from the valence band's edge.", "This Ge_Al–Si_Al(-2) lies 1.34 eV above the lowest that was found at that charge, and so is metastable. The level between the two charges' lowest states is at 6.10 eV from the valence band's edge."]}, "run_times": ["HSE06 relaxation and search for lower electronic states in our DFT code, 4 runs (190 atoms): 20 to 30 s each on one H100.", "HSE06 in our DFT code: both charges' relaxations, the points of both curves, and the searches for lower electronic states (190 atoms): 154 s on one H100.", "HSE06 relaxation of the perfect supercell, and band edges in the primitive cell, in our DFT code (190 atoms): 22 s on one H200.", "HSE06 electron–phonon couplings with the band edges in our DFT code (190 atoms): 113 s on one H100.", "DD-r²SCAN in our DFT code: both charges' relaxations, the points of both curves, and the searches for lower electronic states (190 atoms): 220 s on one H100.", "DD-r²SCAN relaxation of the perfect supercell, and band edges in the primitive cell, in our DFT code (190 atoms): 14 s on one H200.", "HISS in our DFT code: both charges' relaxations, the points of both curves, and the searches for lower electronic states (190 atoms): 238 s on one H100.", "HISS relaxation of the perfect supercell, and band edges in the primitive cell, in our DFT code (190 atoms): 28 s on one H200.", "r²SCAN in our DFT code: both charges' relaxations, the points of both curves, and the searches for lower electronic states (190 atoms): 1,017 s on 32 vCPUs (Intel Xeon Platinum 8488C).", "r²SCAN relaxation of the perfect supercell, and band edges in the primitive cell, in our DFT code (190 atoms): 12 s on 32 vCPUs (AMD EPYC)."]}